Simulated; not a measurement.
{"formula": "BaAg3As2", "space_group": "C2/m", "property": "band gap", "method": {"name": "HSE06, without phonons or spin–orbit coupling", "program": "dft", "known_error": "In our tests HSE06 closed several narrow gaps, of up to 0.3 eV, and an optical one of 0.75 eV. A zero can also be false where the real crystal has a lower symmetry."}, "structure": {"cell": {"a": 16.711, "b": 4.468, "c": 8.042, "beta": 114.81}, "sites": [["Ba", "4i", 0.1468, 0, 0.0664], ["Ag", "4i", 0.0474, 0, 0.3858], ["Ag", "4i", 0.3106, 0, 0.5544], ["Ag", "4i", 0.4065, 0, 0.3329], ["As", "4i", 0.1929, 0, 0.6979], ["As", "4i", 0.4801, 0, 0.8249]], "relaxed_in": "r²SCAN", "starting_structure": "a calculated one from the Alexandria database"}, "values": {"band_gap_eV": 0.0}, "ground_state": {"method": "r²SCAN", "program": "dft", "energy_above_hull_meV_per_atom": 20, "band_gap_eV": 0.0, "magnetic_order": "none"}, "run_times": {"this_property": ["HSE06 single point with band energies (12 atoms, 72 k-points, bands at 8 k-points): 56 s on 16 vCPUs (AMD EPYC)."]}}